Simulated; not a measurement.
{"formula": "LaCuHf2N4", "space_group": "Cmcm", "property": "point defect", "of": {"defect": "C on N's site", "site": ["N", "4a", 0, 0, 0]}, "method": {"name": "r²SCAN supercell at one k-point, searched from several starting structures in PBEsol, corrected for its size, and set against HSE06's band edges", "program": "VASP 6.6.1, with our DFT code for the band edges and the permittivity, and pydefect 0.10.1 for the correction", "known_error": "Twenty-four acceptors' levels were 0.26 eV from measured ones on average, and mostly too deep; formation energies were 0.5 eV off for Schottky and Frenkel pairs, nearly all in halides, and a like calculation of neutral oxygen vacancies was 0.8 eV off."}, "notes": ["Charges from +1 to −1 were calculated, in a supercell of 80 atoms whose images lie 9.9 Å apart. There, at one mean-value k-point, away from Γ, VASP relaxed twelve defect structures with PBEsol, and then, with r²SCAN, the best at each charge that the defect held. A relaxation stops, often at its first step in the second functional, once it is predicted to gain under 4 meV more in the first or 8 meV in the second, and that gain is counted. One that runs out of steps may have up to 50 meV left. The size correction (after Kumagai and Oba) uses a static permittivity of 37 to 90 by axis, from our DFT code's perturbation theory with r²SCAN. That functional gives this crystal a direct gap of only 0.50 eV, so the permittivity is a rough one, from a coarse k-mesh that avoids the points of high symmetry. Of three sites it is on the one that is lowest at a charge of −1, by 0.10 and 0.18 eV in PBEsol. Its other charges were started only there, and on another site its levels may differ.", "Only the nearest neighbours are listed, so longer bonds may be left out."], "caution": "Some of these results are doubtful; see the notes after them.", "structure": {"cell": {"a": 3.302, "b": 10.955, "c": 11.208}, "sites": [["La", "4c", 0, 0.1028, 0.25], ["Cu", "4c", 0, 0.8375, 0.25], ["Hf", "8f", 0, 0.3657, 0.0556], ["N", "4a", 0, 0, 0], ["N", "4c", 0, 0.4417, 0.25], ["N", "8f", 0, 0.2634, 0.6051]], "relaxed_in": "r²SCAN", "starting_structure": "a calculated one from the Alexandria database"}, "values": {"host_band_gap_eV": 1.01, "stable_charges": [0, -1], "further_charges_may_be_stable": true, "transition_levels": [{"charges": "0/-1", "above_valence_band_eV": null, "below_conduction_band_eV": null}], "formation_energy_with_fermi_level_at_valence_band_top_eV": {"0": null, "-1": 4.62}, "formation_energy_with_fermi_level_in_mid_gap_eV": 4.11, "growth_for_these_energies": {"chemical_potentials_from_elements_at_0_K_eV": {"C": -1.24, "N": -0.08}, "in_equilibrium_with": ["the phases into which the crystal would decompose, in its place", "solid LaN₂ from OQMD", "solid LaN from our own calculations", "solid La₂(CN₂)₃ (structure by analogy)"]}}, "ground_state": {"method": "r²SCAN", "program": "our DFT code", "energy_above_hull_meV_per_atom": 38, "magnetic_order": "none"}, "notes_on_the_results": {"notes": ["Aligned by the mean electrostatic potential, HSE06's valence-band top lies 0.56 eV below r²SCAN's, and its conduction-band bottom level with r²SCAN's, whose gap is 0.45 eV with the supercell's settings. These values leave out spin–orbit coupling, which hardly changes the ground state's gap. Unless it is said below, a deep level stays put while those edges move, so its depth changes by that edge's shift.", "The level (0/−1) isn't settled: at a charge of 0, not every starting structure settled in the search for a distortion that traps its hole. It isn't known whether the defect can turn positive.", "At a charge of −1, it has 4 Hf at 2.29 Å and 2 La at 2.95 Å, where N had 4 Hf at 2.30 Å and 2 La at 3.02 Å.", "By these energies the crystal can't form from N₂ at 1000 K and 1 bar (−1.03 eV for N), so, of the growths that its competing phases allow, the one that needs the least of that gas is taken, whether or not it is the best. These energies put the crystal 38 meV per atom above its competing phases of other formulas, so it is taken as level with them, which narrows the chemical potentials' range or fixes them.", "These further numbers aren't settled. With a calculated band mass of 0.65 free-electron masses, a hydrogen-like model would bind the hole at a charge of 0 by under 0.01 eV.", "These numbers aren't settled, and are only for information. With the Fermi level at the valence-band top, the formation energy came out at 4.61 eV or less at a charge of 0. A bound isn't a run's energy, but that of the next charge with a weakly bound carrier added.", "With the Fermi level at the valence-band top, the formation energy is 6.05 eV at a charge of +1. By these runs that charge is never stable, and in a larger cell the defect may not keep it.", "The remaining notes are on the crystal's structure and ground state.", "In r²SCAN, a gap as narrow as this crystal's is often half the real one, or less."]}, "run_times": {"this_property": ["Our DFT code, r²SCAN single point (16 atoms, 48 k-points): 12 s on 4 vCPUs (AMD EPYC).", "Our DFT code, HSE06 single point with band energies (16 atoms, 96 k-points, bands at 2 k-points): 3.9 min on 16 vCPUs (AMD EPYC).", "Our DFT code, r²SCAN single point with band energies (16 atoms, 96 k-points, bands at 4 k-points): 17 s on 4 vCPUs (AMD EPYC).", "Our DFT code, r²SCAN DFPT permittivity and Born charges with their ground state (16 atoms, 40 k-points): 3.6 min on 16 vCPUs (AMD EPYC).", "Our DFT code, r²SCAN DFPT Γ-point phonons with their ground state (16 atoms, 40 k-points): 23 min on 16 vCPUs (AMD EPYC).", "pydefect, finite-size charge corrections, 12 runs: 2 to 4 s each on 4 vCPUs, summing to 30 s.", "Its runs, timed or not, include those on the perfect crystal, and any on an element, but not those behind its hull of competing phases."]}}